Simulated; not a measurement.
{"formula": "Cs2Na3InO4", "space_group": "P2_1/c", "property": "orbital make-up of the electronic states", "method": {"name": "r²SCAN, with Löwdin's projections of the states", "program": "our DFT code", "known_error": "In our tests on 61 crystals, our DFT code and VASP agreed within 0.05 eV on a centre and 1 point on a share nine times in ten, but another choice of orbitals often changes a share by 10 to 60% of itself, and typically moves a centre by 0.1 eV, or by 0.3 for an early metal's d and 0.7 for a metal's p."}, "notes": ["Our DFT code projects the states on free atoms' orbitals, made orthogonal by Löwdin's method, and our own script averages over energy, so counts and shares are approximate.", "A shell's centre is the mean energy of the middle 80% of its filled states, over all its element's atoms, and its marks are the means around their 10% and 90% points. Its count includes its share of the bonds, so a formally empty shell has one too.", "What a shell has below the lowest energy that is counted, as in the 2s bands of N, O and F, is left out, so its count can be short.", "Energies are from the valence-band top, and states are counted down to −12 eV, or −17 for Cs 5p and In 5s. A shell may have gaps between its marks, so its centre is a mean and needn't be a level. Weight in a distant band can pull a mark far out, and the centre too.", "The shares of the highest filled and the lowest empty state are means over any states that are degenerate with them. Those within 0.3 eV can differ, since a flatter band nearby can outweigh that state.", "The empty d shell of Cs isn't projected on, so the other atoms' shares take in part of that weight.", "These states are calculated without spin–orbit coupling, which would split Cs 5p and In 5p.", "The remaining notes are on the crystal's structure and ground state.", "The gap in r²SCAN is typically 20 to 30% too narrow, by our tests."], "caution": "Some of these results are doubtful; see the notes after them.", "values": {"filled_shells": {"Cs 5p": {"electrons_per_atom": 5.9, "centre_eV": -7.92, "lower_mark_eV": -8.5, "upper_mark_eV": -7.4}, "In 5s": {"electrons_per_atom": 0.8, "centre_eV": -5.29, "lower_mark_eV": -16.4, "upper_mark_eV": -3.6}, "In 5p": {"electrons_per_atom": 0.9, "centre_eV": -1.61, "lower_mark_eV": -4.1, "upper_mark_eV": -1.3}, "O 2p": {"electrons_per_atom": 5.2, "centre_eV": -0.73, "lower_mark_eV": -2.2, "upper_mark_eV": -0.2}}, "shares_within_0.3_eV_of_the_valence_band_top_percent": {"O 2p": 95, "the rest": 5}, "shares_within_0.3_eV_of_the_conduction_band_bottom_percent": {"O 2p": 12, "In 5s": 8, "In 5p": 1, "the rest": 80}, "shares_of_the_highest_filled_state_percent": {"O 2p": 95, "the rest": 5}, "shares_of_the_lowest_empty_state_percent": {"O 2p": 8, "In 5s": 7, "In 5p": 1, "the rest": 84}}, "structure": {"cell": {"a": 6.347, "b": 10.177, "c": 12.49, "beta": 111.71}, "sites": [["Cs", "4e", 0.2171, 0.2285, 0.1085], ["Cs", "4e", 0.2226, 0.0025, 0.8642], ["Na", "4e", 0.111, 0.7451, 0.2006], ["Na", "4e", 0.1369, 0.0105, 0.4314], ["Na", "4e", 0.409, 0.5283, 0.7944], ["In", "4e", 0.3982, 0.7158, 0.0641], ["O", "4e", 0.2383, 0.5653, 0.1223], ["O", "4e", 0.2586, 0.1798, 0.3502], ["O", "4e", 0.2791, 0.6896, 0.8865], ["O", "4e", 0.287, 0.6075, 0.6085]], "relaxed_in": "r²SCAN", "starting_structure": "a calculated one from the Materials Project"}, "ground_state": {"method": "r²SCAN", "program": "our DFT code", "energy_above_hull_meV_per_atom": 0, "magnetic_order": "none"}, "notes_on_the_results": {"notes": ["The highest energy at which Cs 5p holds most of the states is −7.36 eV, and the next band begins 3.65 eV above that.", "The rest of the states lies in shells that aren't named, such as most elements' outer s, or in no orbital, as between the atoms. At the conduction-band bottom it is so large that the named shells are a poor description. Most metals' empty p shells aren't projected on, so their neighbours' counts and shares take in part of that weight."]}, "run_times": {"this_property": ["Our DFT code, r²SCAN single point with density of states (40 atoms, 36 k-points, 270-point k-mesh for the density of states): 2.0 min on 16 vCPUs (AMD EPYC)."]}}